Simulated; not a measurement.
{"material": "amorphous Hf₅₆La₃₇Si₇ oxide", "family": "amorphous high-κ oxides", "design": {"base": "Hf", "second": "La", "second_percent": 37, "third": "Si", "third_percent": 7, "fourth": null, "fourth_percent": 0, "nitrogen": 0}, "nominal_atomic_percent": {"Hf": 19.89, "La": 13.14, "O": 64.48, "Si": 2.49}, "method": "One cell of this glass, which learned potentials quenched from the melt and DFT then relaxed. One cell's values scatter about the glass's. Springs kept the hot anions from pairing. So fast a quench leaves more disorder than a real glass has, and the composition may really crystallise or unmix. VASP then calculated the cells in r²SCAN+rVV10 at one k-point, without spin. A cell counts as relaxed if no force is over 0.15 eV/Å. A learned potential proposes how the ions follow a strain or a field, and directions in which it slides are pinned. That can leave one cell's modulus a fifth too high. The moduli are Voigt's averages, an upper bound. Neighbours are counted within 1.32 times the cation's usual distance to its three nearest anions, and their means are over the cations. The mean bond length averages each kind of bond's median. The formation energy is from the elements' crystals and molecules, whose runs had their own cutoff and k-meshes, with no correction. The electrons' responses are plain r²SCAN's. The spectrum is of independent electrons on a finer mesh, with the empty bands raised by HSE06's shift. Tauc's line is fitted where α is 30,000 to 200,000 per cm, and no gap is given where it ends well below the cells' lowest transitions. The index is at 633 nm, from ε∞ in a finite field, with that spectrum's dispersion.", "check_against_measurements": {"summary": "Against measurements on dense films and bulk glasses of oxides and oxynitrides, this method's mean error, and its root-mean-square error in a change, were: density 1% low and 5% (45 cases); Young's modulus 18% low and 21% (29 cases); index 1% high and 3% (34 cases); dielectric constant κ 3% low and 37% (76 cases); Tauc gap 13% low and 23% (31 cases, and 1 with no value). Over amorphous materials of all sorts, they were 1% high and 2% for 50 bond lengths, and 1% high and 13% for 53 coordination numbers. No formation energy or thermal conductivity was compared.", "properties": {"density": {"bar": "met", "least_change_taken_as_resolved": "12%"}, "Young's modulus": {"bar": "missed, with an error in a change of 21% (23% among films), against a bar of 11% and 64% for predicting no change", "least_change_taken_as_resolved": "26%"}, "refractive index": {"bar": "missed, with an error in a change of 4.1% among films, against a bar of 3.5% and 19% for predicting no change", "least_change_taken_as_resolved": "7%"}, "dielectric constant κ": {"bar": "missed, with an error in a change of 37% (45% among films), against a bar of 15% and 90% for predicting no change", "least_change_taken_as_resolved": "57%"}, "Tauc gap": {"bar": "missed, with an error in a change of 23%, against a bar of 9% and 39% for predicting no change", "least_change_taken_as_resolved": "26%"}, "mean bond length": {"bar": "missed, with an error in a change of 2.7% among films, against a bar of 2% and 22% for predicting no change", "least_change_taken_as_resolved": "4%"}, "mean coordination number": {"bar": "missed, with an error in a change of 13% (15% among films), against a bar of 10% and 69% for predicting no change", "least_change_taken_as_resolved": "17%"}}}, "known_limit": "In the comparison with measurements, five of nine films with much La or Zr had a calculated κ of 1.6 to 1.8 times the measured one, though two of LaLuO₃ had a third too little. So a rise in κ that comes from adding either may not be real.", "atoms_in_the_cell": {"Hf": 20, "La": 14, "O": 65, "Si": 2}, "density_g_per_cm3": 7.439, "youngs_modulus_gpa": 99.597, "mean_coordination": 6.194, "mean_bond_length_angstrom": 2.237, "formation_energy_ev_per_atom": -3.706, "static_dielectric_constant": 19.913, "refractive_index": 2.007, "tauc_gap_ev": 5.652, "bulk_modulus_gpa": 102.969, "shear_modulus_gpa": 37.197, "electronic_dielectric_constant": 3.916, "hse06_gap_between_levels_at_gamma_ev": 5.168, "failures": [], "structure_from_the_learned_potential": {"cubic_cell_side_angstrom": 11.411, "positions_angstrom": {"Hf": [[3.611, 6.816, 9.08], [11.087, 7.776, 3.961], [8.722, 1.876, 11.319], [4.702, 3.269, 2.255], [3.962, 2.056, 7.957], [6.607, 11.194, 6.901], [1.924, 5.637, 2.439], [9.953, 10.508, 2.219], [6.131, 10.826, 1.138], [5.211, 8.49, 6.294], [2.437, 0.357, 1.47], [4.508, 0.974, 4.543], [11.312, 0.123, 10.275], [1.378, 4.778, 8.027], [1.995, 3.251, 5.41], [8.517, 6.437, 6.436], [2.696, 10.817, 6.513], [9.218, 6.665, 1.338], [0.491, 0.13, 4.267], [2.199, 7.045, 6.041]], "La": [[11.071, 3.119, 2.484], [7.748, 1.339, 3.436], [1.033, 8.34, 11.364], [1.89, 3.108, 10.814], [3.303, 8.874, 3.126], [9.985, 2.817, 6.487], [10.778, 9.154, 7.519], [9.574, 5.376, 9.667], [5.862, 3.973, 9.832], [7.318, 8.493, 3.643], [5.189, 5.078, 5.515], [4.185, 10.555, 9.864], [7.226, 8.221, 9.362], [5.303, 6.569, 1.053]], "O": [[2.766, 0.072, 8.296], [0.158, 9.636, 3.381], [6.704, 6.978, 6.907], [0.385, 1.999, 5.005], [8.994, 4.791, 2.25], [3.084, 2.351, 1.507], [2.782, 11.314, 3.739], [0.322, 4.306, 6.358], [3.028, 1.369, 5.985], [8.922, 4.689, 7.31], [9.063, 3.275, 4.279], [0.121, 4.229, 9.354], [1.436, 4.083, 3.703], [2.821, 7.122, 1.36], [2.795, 5.079, 5.969], [10.822, 1.993, 10.959], [9.258, 7.342, 8.127], [1.738, 0.569, 10.972], [8.189, 1.225, 7.445], [5.395, 6.461, 9.95], [8.365, 10.199, 7.999], [9.554, 8.447, 2.349], [2.158, 2.977, 7.682], [6.316, 9.734, 10.924], [5.442, 9.209, 2.281], [10.641, 6.78, 11.301], [10.591, 0.378, 8.203], [2.1, 9.799, 1.402], [6.684, 3.643, 3.176], [7.653, 5.475, 4.723], [3.057, 8.856, 5.959], [5.342, 4.239, 0.616], [5.387, 1.149, 2.776], [8.909, 0.325, 10.048], [4.06, 2.981, 4.388], [11.21, 6.354, 2.586], [4.263, 11.293, 0.657], [9.897, 0.109, 4.074], [0.337, 9.653, 9.471], [3.081, 8.428, 10.037], [1.839, 7.121, 3.992], [6.908, 9.528, 5.719], [2.877, 5.039, 9.546], [3.953, 5.092, 2.727], [8.158, 3.525, 10.388], [1.08, 4.43, 1.072], [5.12, 3.608, 7.461], [9.33, 7.638, 5.004], [5.094, 7.448, 4.554], [4.042, 2.438, 9.863], [10.704, 10.429, 0.409], [5.446, 0.665, 8.235], [4.14, 6.89, 7.153], [4.67, 10.69, 5.823], [6.977, 1.191, 0.582], [6.377, 1.117, 5.384], [7.272, 6.82, 2.134], [1.617, 6.818, 8.012], [0.601, 0.829, 2.349], [8.05, 6.649, 11.03], [0.795, 10.617, 6.047], [5.521, 9.369, 8.129], [0.308, 7.727, 5.925], [7.899, 10.559, 2.342], [9.394, 1.519, 1.782]], "Si": [[8.075, 4.42, 3.564], [8.987, 0.23, 8.437]]}}, "structure_relaxed_by_dft": {"cubic_cell_side_angstrom": 11.385, "positions_angstrom": {"Hf": [[3.594, 6.79, 9.055], [11.052, 7.767, 3.942], [8.724, 1.874, 11.294], [4.687, 3.249, 2.25], [3.949, 2.055, 7.942], [6.585, 11.15, 6.894], [1.929, 5.622, 2.436], [9.959, 10.562, 2.197], [6.126, 10.814, 1.142], [5.198, 8.461, 6.277], [2.417, 0.353, 1.478], [4.507, 0.966, 4.532], [11.3, 0.109, 10.229], [1.372, 4.772, 7.99], [2.007, 3.231, 5.399], [8.485, 6.431, 6.42], [2.692, 10.791, 6.514], [9.22, 6.651, 1.349], [0.488, 0.117, 4.282], [2.191, 7.028, 6.014]], "La": [[11.059, 3.1, 2.528], [7.737, 1.334, 3.44], [1.027, 8.314, 11.331], [1.845, 3.093, 10.782], [3.304, 8.855, 3.115], [9.968, 2.814, 6.508], [10.734, 9.123, 7.474], [9.549, 5.382, 9.646], [5.851, 3.957, 9.815], [7.325, 8.489, 3.624], [5.174, 5.062, 5.467], [4.155, 10.546, 9.863], [7.198, 8.211, 9.346], [5.307, 6.559, 1.062]], "O": [[2.74, 0.097, 8.291], [0.159, 9.624, 3.38], [6.675, 6.967, 6.905], [0.393, 2.006, 4.978], [8.991, 4.747, 2.229], [3.048, 2.34, 1.522], [2.765, 11.301, 3.72], [0.321, 4.317, 6.317], [3.035, 1.355, 5.975], [8.901, 4.688, 7.297], [9.045, 3.261, 4.275], [0.084, 4.197, 9.283], [1.455, 4.079, 3.699], [2.831, 7.1, 1.35], [2.788, 5.061, 5.966], [10.814, 1.994, 10.927], [9.229, 7.336, 8.111], [1.743, 0.562, 10.943], [8.146, 1.239, 7.441], [5.378, 6.43, 9.926], [8.346, 10.179, 7.977], [9.548, 8.435, 2.331], [2.141, 2.961, 7.644], [6.304, 9.739, 10.89], [5.44, 9.178, 2.264], [10.647, 6.732, 11.278], [10.567, 0.42, 8.174], [2.085, 9.767, 1.394], [6.659, 3.637, 3.175], [7.654, 5.47, 4.71], [3.045, 8.835, 5.96], [5.314, 4.224, 0.619], [5.381, 1.143, 2.761], [8.888, 0.323, 10.03], [4.046, 2.973, 4.378], [11.174, 6.325, 2.583], [4.246, 11.259, 0.682], [9.864, 0.111, 4.112], [0.335, 9.629, 9.419], [3.076, 8.412, 10.008], [1.832, 7.105, 3.972], [6.897, 9.498, 5.698], [2.85, 5.015, 9.524], [3.955, 5.08, 2.739], [8.153, 3.53, 10.365], [1.076, 4.413, 1.08], [5.09, 3.616, 7.434], [9.309, 7.648, 5.01], [5.067, 7.432, 4.531], [4.029, 2.426, 9.849], [10.688, 10.38, 0.378], [5.416, 0.663, 8.207], [4.126, 6.865, 7.132], [4.659, 10.653, 5.792], [6.974, 1.215, 0.587], [6.366, 1.106, 5.365], [7.282, 6.761, 2.164], [1.608, 6.811, 7.989], [0.542, 0.77, 2.337], [8.038, 6.689, 11.011], [0.791, 10.586, 6.055], [5.495, 9.374, 8.093], [0.304, 7.702, 5.9], [7.889, 10.545, 2.34], [9.404, 1.429, 1.776]], "Si": [[8.061, 4.408, 3.547], [8.965, 0.244, 8.414]]}}, "run_times": ["melt and quench on the learned potential PET-MAD-S 1.6 (with VASP's single points, to correct its pressure), 6 runs (96 to 101 atoms): 4,834 to 18,541 s each on 4 vCPUs (AMD EPYC, Intel Xeon).", "r²SCAN+rVV10 relaxation in VASP, 6 runs (96 to 101 atoms): 609 to 2,351 s each on 16 vCPUs (AMD EPYC, Intel Xeon).", "r²SCAN response to a field in VASP, 4 runs (96 to 101 atoms): 1,918 to 3,407 s each on 16 vCPUs (AMD EPYC, Intel Xeon).", "r²SCAN+rVV10 force constants in VASP, 4 runs (96 to 101 atoms): 778 to 1,382 s each on 16 vCPUs (AMD EPYC, Intel Xeon).", "r²SCAN+rVV10 elastic constants in VASP, 5 runs (96 to 101 atoms): 1,812 to 3,546 s each on 16 vCPUs (AMD EPYC, Intel Xeon).", "HSE06 levels in VASP, 4 runs (96 to 101 atoms): 384 to 562 s each on 16 vCPUs (AMD EPYC, Intel Xeon).", "r²SCAN optical spectrum in VASP, 4 runs (96 to 101 atoms): 865 to 1,741 s each on 16 vCPUs (AMD EPYC).", "r²SCAN+rVV10 elastic constants in VASP, with no result: 2,465 s on 16 vCPUs (AMD EPYC)."]}